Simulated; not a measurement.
{"formula": "ScMgAuSn", "space_group": "Pmmm", "property": "electric field gradients and quadrupole couplings", "method": {"name": "r²SCAN", "program": "dft", "known_error": "These runs use's own PAW data, which differ from the ground state's."}, "notes": ["The gradients are for atoms at rest. Vzz is the tensor's principal value of largest size. A coupling is the size of eQVzz/h, for the isotope's tabulated quadrupole moment Q (Stone, IAEA, INDC(NDS)-0833, 2021).", "Spin–orbit coupling is left out, which can move the gradients at and beside Au and Sn. In our tests it moved some heavy elements' by next to nothing, and Bi's in Bi₂Se₃ by over half."], "caution": "Some of these results are doubtful; see the notes after them.", "structure": {"cell": {"a": 4.054, "b": 4.357, "c": 4.552}, "sites": [["Sc", "1a", 0, 0, 0], ["Mg", "1g", 0, 0.5, 0.5], ["Au", "1d", 0.5, 0, 0.5], ["Sn", "1f", 0.5, 0.5, 0]], "relaxed_in": "r²SCAN", "starting_structure": "a calculated one from the Alexandria database"}, "values": {"sites": {"Sc": {"Vzz_1e21_V_per_m2": -0.92, "asymmetry": 0.23, "isotope": "45Sc", "quadrupole_coupling_size_MHz": 4.89, "highest_NQR_line_MHz": 1.04}, "Mg": {"Vzz_1e21_V_per_m2": -0.87, "asymmetry": 0.6, "isotope": "25Mg", "quadrupole_coupling_size_MHz": 4.18, "highest_NQR_line_MHz": 1.18}, "Au": {"Vzz_1e21_V_per_m2": 7.87, "asymmetry": 0.05, "Vzz_axis": "along b", "isotope": "197Au", "quadrupole_coupling_size_MHz": 104, "highest_NQR_line_MHz": 52.0}, "Sn": {"Vzz_1e21_V_per_m2": 21.5, "asymmetry": 0.85}}}, "ground_state": {"method": "r²SCAN", "program": "dft", "energy_above_hull_meV_per_atom": 100, "magnetic_order": "none"}, "notes_on_the_results": {"notes": ["By Löwdin's projections in the DFT code, Au's d orbitals hold 9.69 electrons, and dxy + dx²−y² − (dxz + dyz)/2 − dz² is −0.04, with z along the axis of Vzz. These counts move charge from anions to cations, so they compare only between sites with like neighbours, and to about 0.03 electron. A positive imbalance makes Vzz more positive, but uneven p orbitals, which aren't counted, often outweigh it.", "The gradient at Au is less sure than the known error says. Those of linear gold(I) were 11 to 38% too small, and those of square-planar gold(III) up to 1.9 mm/s off, most of all where the measured one is near zero.", "At Sc, Mg and Sn, a coarser mesh of k-points may change the gradient by up to a quarter, or by 0.04 × 10²¹ V/m² where it is small.", "Where the asymmetry is near 1, Vzz's sign and axis say little."]}, "run_times": {"this_property": ["r²SCAN single point with electric field gradients (4 atoms, 12,240 k-points): 3.9 min on 4 vCPUs (Intel Xeon).", "r²SCAN single point with electric field gradients on a coarser k-mesh as a check (4 atoms, 4,732 k-points): 82 s on 4 vCPUs (Intel Xeon).", "r²SCAN single point (4 atoms, 2,640 k-points): 31 s on 4 vCPUs (AMD EPYC).", "Together these used 23 vCPU-minutes."]}}